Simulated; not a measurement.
{"material": "amorphous SiO₂/largely crystalline HfO₂ with an oxide layer of 50% Dy and 50% Nd", "family": "dipole layers between amorphous silica and largely crystalline hafnia", "design": {"dopant": "Dy", "codopant": "Nd", "share": 50}, "added_cations_1e14_per_cm2": {"Dy": 3.63, "Nd": 3.63}, "method": "Learned potentials made this structure. NEP89 quenched the two films, and PET-MAD relaxed them, and then, with every mass set to 25 u, melted the middle of the stack at 5000 K, held it at 3200 K for 4.5 ps, cooled it to 1400 K in 9 ps and then to 100 K, and relaxed it. r²SCAN in our DFT code at 500 eV (PAW, Γ point, dipole correction) then relaxed it for up to 12 steps, towards 0.12 eV/Å. Atoms tagged 0 stayed where the potentials put them, and those tagged 2 moved as one body. The undoped stacks' and crystalline oxides' values were calculated beforehand in our DFT code, with the same PAW files. A threshold shift is the vacuum step of a blank, which is the same stack with a layer of HfO₂, less this stack's. The learned potential is poor for open 4f shells, so it melted Y in place of Dy, and only the DFT relaxation tells the two apart. There Dy is trivalent, with its 4f electrons held in the core, so their levels are left out of the gap. The learned potential is poor for open 4f shells, so it melted La in place of Nd, and only the DFT relaxation tells the two apart. There Nd is trivalent, with its 4f electrons held in the core, so their levels are left out of the gap.", "check_against_measurements": "This method missed its check: for six elements, differences between mean shifts were 0.32 V off, where 0.25 was allowed and predicting no change gives 0.44. That supports a large change's direction, and not its size. The other quantities are unchecked. Measured with Dy alone, in other stacks: about −0.25 V from a 1 nm cap, of which an unknown share reached the interface (Van Elshocht et al., Journal of Vacuum Science and Technology B 27, 209, 2009). No measured shift was compared for Nd.", "limits": "There is no silicon channel, gate metal or fixed charge, and the layer was put at the interface by hand. The potentials have no explicit long-range electrostatics. PET-MAD's energies favour large dipoles more than r²SCAN's do, so it probably exaggerates differences between layers. The slab's free faces can set its gap. The melt's height is fixed by an assumed volume for each oxide, which the added thickness mostly repeats.", "note": "This is one small glass. Its step scatters from glass to glass by 0.6 to 1.2 V, depending on the layer, so only the mean of many is a prediction. A state's shares are as our DFT code divides it among the atoms, and another division would give other shares.", "caution": "Some of these results are doubtful; see the notes after them.", "zero_of_the_shifts": "The blank only adds HfO₂ to HfO₂, which should shift nothing, yet its vacuum step lies 0.26 ± 0.05 V from that of the stack with no layer, for an unknown cause. So the zero of these shifts is unsure by about that much, and those from the blank were mostly more negative than the measured ones.", "threshold_shift_of_all_cells_V": {"mean": -0.592, "standard_error": 0.069, "cells": 128, "mean_from_the_stack_with_no_layer": -0.327}, "r2SCAN": {"vacuum_step_hafnia_less_silica_eV": -1.018, "slab_gap_eV": 4.115, "highest_filled_state_shares": {"O": 0.95, "Si": 0.0, "Hf": 0.05, "Nd": 0.0, "Dy": 0.0}, "lowest_empty_state_shares": {"O": 0.47, "Si": 0.01, "Hf": 0.43, "Nd": 0.05, "Dy": 0.04}, "threshold_shift_V": -0.211, "largest_force_left_eV_per_angstrom": 0.102, "dopants": {"Dy": {"effective_coordination_number": 5.0, "oxygen_bond_angstrom": 2.241, "share_of_its_oxygens_on_Si": 0.53, "share_of_its_oxygens_on_Hf": 0.41}, "Nd": {"effective_coordination_number": 5.5, "oxygen_bond_angstrom": 2.37, "share_of_its_oxygens_on_Si": 0.32, "share_of_its_oxygens_on_Hf": 0.63}}, "Si_O_Si_bridges": 42, "oxygens_on_one_Si": 12, "O_O_bonds": 0}, "structure_from_the_learned_potentials": {"cell_angstrom": [10.5, 10.5, 29.0], "elements": "O Si O O Si Si O O O O O Si O Si O Si O O Si O O O O Si Si O Si O Si O Si O O O Si Si O O Si O O O Si O Si O Si Si Si O O O Si Si O O O Si O O O O O O O Si O O O O O O O O O Hf Hf O O O O O O O O Hf O O O O O O O Hf O O O O O O Hf Hf O O O O Hf O Hf Hf O O O Hf Hf O O O O Hf O O O Hf O Hf O O O Hf Hf Hf O Hf O Hf O Hf Hf Hf Hf O O Hf O O O O O O Nd Dy Dy O O Nd Dy Dy O Nd Nd O O O", "tags": "10000011001001100010110110111100101010111001000100110000111000100000101021221112222212211222121221111221111112211112122111212222222222111122111111111111111111111111", "positions_angstrom": [[8.365, 9.409, 9.503], [5.124, 1.172, 6.101], [5.323, 3.706, 8.439], [8.865, 1.651, 5.804], [7.66, 2.62, 6.323], [10.136, 1.412, 6.774], [7.926, 2.017, 12.443], [3.611, 0.516, 10.272], [8.237, 4.099, 6.07], [4.528, 6.225, 8.445], [10.174, 9.2, 11.662], [8.641, 9.618, 7.931], [7.549, 8.554, 5.079], [3.176, 1.022, 11.751], [4.294, 0.689, 12.842], [0.167, 6.698, 8.465], [8.772, 8.165, 7.229], [3.753, 8.69, 8.906], [2.886, 9.976, 9.254], [9.89, 0.076, 7.652], [7.094, 4.342, 11.507], [10.462, 1.002, 10.112], [0.75, 8.021, 7.669], [9.792, 7.63, 11.402], [0.646, 10.308, 10.973], [2.434, 0.303, 7.965], [7.272, 8.669, 10.476], [8.151, 7.5, 11.273], [2.331, 3.928, 11.005], [3.115, 2.68, 11.827], [5.025, 7.752, 8.49], [9.002, 6.321, 5.26], [6.405, 2.056, 10.209], [10.246, 2.674, 7.803], [8.124, 2.813, 13.871], [6.013, 2.256, 8.636], [10.372, 3.422, 18.22], [3.163, 4.462, 7.042], [10.3, 2.525, 9.521], [3.335, 4.382, 9.834], [6.628, 9.607, 11.559], [3.552, 1.296, 5.721], [1.809, 5.321, 6.739], [1.662, 0.476, 12.068], [9.44, 5.14, 6.289], [1.423, 5.681, 8.292], [2.34, 0.419, 6.355], [3.153, 8.457, 15.139], [8.935, 7.883, 5.62], [7.305, 10.165, 7.206], [1.568, 9.42, 9.993], [2.258, 5.092, 12.106], [4.047, 4.688, 8.434], [1.264, 8.144, 6.12], [5.156, 1.198, 7.739], [0.493, 4.634, 6.019], [6.198, 7.881, 9.572], [7.576, 2.888, 11.043], [8.913, 3.052, 10.14], [9.471, 5.82, 7.766], [0.996, 1.225, 5.949], [10.416, 8.448, 5.216], [10.01, 6.725, 12.721], [2.024, 6.709, 5.873], [6.22, 2.295, 5.611], [6.49, 9.203, 6.158], [7.465, 2.416, 7.927], [5.609, 8.139, 7.014], [10.389, 7.042, 10.013], [2.268, 9.375, 5.832], [1.003, 3.369, 10.231], [5.518, 10.246, 5.424], [4.22, 5.056, 23.871], [0.081, 5.029, 20.274], [6.704, 10.304, 22.103], [8.179, 3.305, 23.49], [4.154, 7.672, 18.221], [0.008, 8.553, 20.122], [4.353, 8.494, 16.307], [1.454, 3.301, 22.104], [4.222, 8.553, 23.867], [6.701, 3.306, 22.107], [9.426, 3.313, 21.903], [4.222, 1.554, 23.868], [4.597, 5.814, 17.473], [5.589, 5.056, 22.398], [4.179, 10.307, 21.91], [3.808, 8.455, 13.671], [8.444, 1.98, 15.245], [1.454, 6.801, 22.106], [1.78, 1.549, 23.918], [9.474, 1.557, 23.856], [8.198, 1.42, 19.309], [0.341, 5.052, 22.389], [0.091, 1.75, 20.305], [7.034, 8.556, 23.919], [1.779, 5.049, 23.919], [7.893, 8.706, 20.252], [2.925, 1.456, 19.758], [7.762, 3.649, 17.797], [1.305, 1.955, 18.682], [0.344, 8.551, 22.387], [4.176, 6.807, 21.912], [5.327, 4.83, 20.173], [5.221, 0.929, 15.396], [7.958, 5.06, 19.941], [3.397, 4.167, 16.856], [9.902, 6.67, 18.145], [8.346, 7.741, 16.581], [0.344, 1.551, 22.386], [7.035, 1.554, 23.918], [5.428, 1.607, 20.311], [9.266, 3.983, 13.886], [9.181, 10.169, 19.79], [4.199, 3.16, 19.839], [1.78, 8.553, 23.918], [0.298, 0.417, 18.117], [6.703, 6.804, 22.108], [1.457, 10.302, 22.101], [0.975, 5.413, 18.554], [10.195, 8.07, 15.752], [6.058, 6.847, 13.422], [9.473, 5.057, 23.863], [9.009, 3.259, 19.766], [9.474, 8.553, 23.859], [8.18, 6.803, 23.491], [4.174, 3.31, 21.913], [9.427, 6.806, 21.902], [7.032, 5.054, 23.921], [2.925, 3.3, 23.497], [8.18, 10.303, 23.488], [5.591, 1.554, 22.396], [9.43, 10.305, 21.902], [2.926, 10.301, 23.494], [4.945, 8.488, 19.874], [8.791, 7.003, 19.893], [4.971, 3.371, 17.939], [4.351, 10.422, 19.787], [2.926, 6.801, 23.497], [5.592, 8.555, 22.396], [3.788, 0.356, 16.68], [2.323, 6.938, 18.492], [7.179, 6.841, 18.103], [6.411, 4.997, 18.473], [2.724, 2.062, 16.939], [2.5, 3.978, 18.851], [2.348, 9.783, 15.614], [6.698, 3.603, 14.112], [8.785, 9.329, 17.876], [3.074, 9.613, 18.327], [7.368, 0.67, 17.002], [4.856, 2.496, 13.922], [7.809, 5.689, 13.018], [2.39, 7.029, 15.141], [3.829, 4.133, 14.925], [3.957, 6.052, 13.382], [0.325, 6.343, 14.73], [9.26, 3.926, 16.281], [8.666, 5.942, 15.526], [5.967, 9.336, 13.653], [0.838, 8.793, 17.639], [1.215, 4.879, 16.512], [5.319, 0.262, 18.016], [7.3, 9.098, 15.621]]}, "structure_after_r2SCAN": {"cell_angstrom": [10.5, 10.5, 29.0], "elements": "O Si O O Si Si O O O O O Si O Si O Si O O Si O O O O Si Si O Si O Si O Si O O O Si Si O O Si O O O Si O Si O Si Si Si O O O Si Si O O O Si O O O O O O O Si O O O O O O O O O Hf Hf O O O O O O O O Hf O O O O O O O Hf O O O O O O Hf Hf O O O O Hf O Hf Hf O O O Hf Hf O O O O Hf O O O Hf O Hf O O O Hf Hf Hf O Hf O Hf O Hf Hf Hf Hf O O Hf O O O O O O Nd Dy Dy O O Nd Dy Dy O Nd Nd O O O", "tags": "10000011001001100010110110111100101010111001000100110000111000100000101021221112222212211222121221111221111112211112122111212222222222111122111111111111111111111111", "positions_angstrom": [[8.344, 9.457, 9.501], [5.124, 1.172, 6.101], [5.323, 3.706, 8.439], [8.865, 1.651, 5.804], [7.66, 2.62, 6.323], [10.136, 1.412, 6.774], [7.688, 2.157, 12.46], [3.541, 0.54, 10.269], [8.237, 4.099, 6.07], [4.528, 6.225, 8.445], [10.136, 9.181, 11.64], [8.641, 9.618, 7.931], [7.549, 8.554, 5.079], [3.051, 1.092, 11.71], [4.172, 0.866, 12.819], [0.167, 6.698, 8.465], [8.772, 8.165, 7.229], [3.753, 8.69, 8.906], [2.862, 9.964, 9.251], [9.89, 0.076, 7.652], [7.047, 4.457, 11.324], [10.45, 0.992, 10.076], [0.75, 8.021, 7.669], [9.682, 7.629, 11.377], [0.597, 10.29, 10.946], [2.434, 0.303, 7.965], [7.205, 8.78, 10.465], [8.036, 7.595, 11.27], [2.214, 3.992, 10.91], [2.904, 2.744, 11.807], [5.025, 7.752, 8.49], [9.002, 6.321, 5.26], [6.342, 2.055, 10.202], [10.246, 2.674, 7.803], [7.605, 3.03, 13.826], [6.013, 2.256, 8.636], [9.446, 3.844, 18.092], [3.163, 4.462, 7.042], [10.23, 2.515, 9.508], [3.289, 4.299, 9.773], [6.53, 9.745, 11.494], [3.552, 1.296, 5.721], [1.809, 5.321, 6.739], [1.58, 0.483, 12.051], [9.44, 5.14, 6.289], [1.423, 5.681, 8.292], [2.34, 0.419, 6.355], [2.478, 8.829, 15.0], [8.935, 7.883, 5.62], [7.305, 10.165, 7.206], [1.547, 9.398, 9.989], [2.135, 5.217, 11.918], [4.047, 4.688, 8.434], [1.264, 8.144, 6.12], [5.156, 1.198, 7.739], [0.493, 4.634, 6.019], [6.177, 7.927, 9.569], [7.473, 2.954, 11.011], [8.84, 2.981, 10.144], [9.471, 5.82, 7.766], [0.996, 1.225, 5.949], [10.416, 8.448, 5.216], [9.821, 6.708, 12.679], [2.024, 6.709, 5.873], [6.22, 2.295, 5.611], [6.49, 9.203, 6.158], [7.465, 2.416, 7.927], [5.609, 8.139, 7.014], [10.306, 7.051, 9.994], [2.268, 9.375, 5.832], [0.89, 3.427, 10.176], [5.518, 10.246, 5.424], [3.178, 5.447, 23.725], [-0.915, 5.469, 20.132], [5.663, 10.696, 21.958], [7.138, 3.696, 23.344], [3.222, 8.064, 18.124], [-0.949, 8.93, 19.959], [3.573, 8.879, 16.25], [0.413, 3.693, 21.959], [3.18, 8.945, 23.722], [5.66, 3.697, 21.962], [8.385, 3.705, 21.757], [3.181, 1.946, 23.722], [3.672, 6.206, 17.366], [4.548, 5.447, 22.252], [3.138, 10.698, 21.765], [3.253, 8.758, 13.584], [7.678, 2.293, 15.282], [0.413, 7.193, 21.961], [0.738, 1.941, 23.772], [8.433, 1.948, 23.711], [7.247, 1.77, 19.089], [-0.701, 5.444, 22.244], [-0.903, 2.175, 20.152], [5.992, 8.947, 23.773], [0.737, 5.441, 23.774], [6.943, 9.049, 20.07], [1.95, 1.834, 19.63], [6.805, 4.035, 17.676], [0.356, 2.344, 18.546], [-0.698, 8.942, 22.242], [3.134, 7.198, 21.766], [4.343, 5.237, 20.045], [4.423, 1.439, 15.443], [6.982, 5.428, 19.818], [2.506, 4.526, 16.711], [9.021, 7.03, 17.965], [7.539, 8.089, 16.424], [-0.697, 1.942, 22.241], [5.993, 1.945, 23.772], [4.446, 1.991, 20.181], [8.708, 4.225, 13.937], [8.21, 10.523, 19.636], [3.24, 3.552, 19.71], [0.738, 8.944, 23.772], [-0.606, 0.784, 18.012], [5.662, 7.196, 21.962], [0.415, 10.694, 21.956], [0.092, 5.797, 18.47], [9.425, 8.443, 15.683], [5.506, 7.037, 13.159], [8.431, 5.448, 23.718], [8.029, 3.619, 19.6], [8.433, 8.945, 23.713], [7.139, 7.194, 23.346], [3.133, 3.702, 21.767], [8.385, 7.197, 21.757], [5.991, 5.446, 23.775], [1.883, 3.692, 23.351], [7.139, 10.695, 23.342], [4.55, 1.946, 22.25], [8.388, 10.697, 21.757], [1.885, 10.692, 23.348], [3.981, 8.877, 19.787], [7.855, 7.346, 19.716], [4.054, 3.76, 17.841], [3.38, 10.814, 19.654], [1.885, 7.192, 23.351], [4.551, 8.947, 22.25], [2.917, 0.757, 16.555], [1.38, 7.357, 18.394], [6.332, 7.179, 17.914], [5.456, 5.381, 18.355], [1.813, 2.449, 16.826], [1.567, 4.358, 18.758], [1.628, 10.159, 15.366], [6.165, 3.856, 13.857], [7.897, 9.678, 17.726], [2.138, 9.987, 18.171], [6.453, 0.976, 16.87], [4.28, 2.844, 13.852], [7.34, 5.88, 12.883], [1.727, 7.387, 15.001], [3.19, 4.49, 14.847], [3.345, 6.391, 13.396], [-0.336, 6.668, 14.806], [8.337, 4.329, 16.21], [7.88, 6.326, 15.309], [5.464, 9.427, 13.413], [-0.073, 9.163, 17.611], [0.457, 5.257, 16.432], [4.412, 0.612, 17.928], [6.506, 9.456, 15.444]]}, "notes_on_the_results": {"known_limit": "Where our DFT code holds a lanthanide's 4f shell in the core, it uses pslibrary's PAW files with an added f projector. That projector was set by agreement with VASP, so a repeat in VASP isn't wholly independent. "}, "run_times": ["melt and quench of 2 cells with the learned potential PET-MAD, 64 runs (164 atoms): 3,372 to 6,911 s each on 4 vCPUs (AMD EPYC).", "r²SCAN relaxation in our DFT code, 128 runs (164 atoms): 130 to 1,704 s each on 16 vCPUs (AMD EPYC, Intel Xeon).", "HSE06 single point in our DFT code, 4 runs (164 atoms): 450 to 790 s each on 16 vCPUs (AMD EPYC)."]}